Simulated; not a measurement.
{"formula": "ZrSiS", "space_group": "P4/nmm", "property": "relaxed structure and ground state", "method": {"name": "r²SCAN+D3", "program": "dft", "in_general": "The crystal is relaxed with density functional theory in a plane-wave PAW code, using r²SCAN+D3, with spin. That is r²SCAN, a meta-GGA functional, with the D3(BJ) correction for dispersion forces. DFT starts from a learned potential's guess (PET-MAD or PET-OMat) where that lies near the starting structure, and from the starting structure too where the guess goes far. A few collinear magnetic orders are tried wherever a moment survives, and the relaxation keeps the starting symmetry unless such an order lowers it. All this is at 0 K, for perfectly ordered crystals, without zero-point energy, spin–orbit coupling or a Hubbard U. D3 adds an attraction between pairs of atoms, whose strength goes by their elements and their numbers of neighbours. It is used with Becke–Johnson damping and without its three-body term. D4 has one, but its pair terms differ too, since they depend on charges and have other fitted numbers. In the binding between layers, chains or molecules, that difference outweighed the triples in about half of 38 crystals that we compared. For some elements the pairs' strength can change abruptly with the number of neighbours, which put steps of up to 75 meV per atom in the energies of their measured crystals as we scaled the cells. Such steps turned up with Cr, Mn, Fe, Co, Ni, Ge, Mo, Tc, Ru, Pd, In, Sn, W, Re, Tl and Pb, though seldom with some of them."}, "values": {"volume_Å3_per_atom": 16.83, "density_g_per_cm3": 4.98, "formation_energy_eV_per_atom": -1.412, "band_gap_eV": 0.0, "magnetic_order": "none"}, "structure": {"origin_choice": 2, "cell": {"a": 3.536, "c": 8.079}, "sites": [["Zr", "2c", 0.25, 0.25, 0.2694], ["Si", "2a", 0.75, 0.25, 0], ["S", "2c", 0.25, 0.25, 0.6222]], "relaxed_in": "r²SCAN+D3", "starting_structure": "a measured one from the Crystallography Open Database", "before_relaxation": {"space_group": "P4/nmm", "origin_choice": 2, "cell": {"a": 3.55, "c": 8.07}, "sites": [["Zr", "2c", 0.25, 0.25, 0.271], ["Si", "2a", 0.75, 0.25, 0], ["S", "2c", 0.25, 0.25, 0.622]]}}, "measured": ["Measured at an unlisted temperature: a = 3.550 Å and c = 8.070 Å (Onken et al., Zeitschrift für anorganische und allgemeine Chemie 333, 267, 1964; COD 1538429). The relaxed volume is 0.7% smaller. In the measured cell, the relaxed fractional coordinates put every atom within 0.02 Å of its measured place."], "notes_on_the_results": {"notes": ["Relaxed ZrSiS: space group P4/nmm, 6 atoms in the primitive cell, 16.83 Å³ per atom, 4.98 g/cm³", "Neighbours: Zr has 5 S (4 at 2.65 and 1 at 2.85 Å), 4 Si at 2.80 Å and 4 Zr at 3.54 Å. Si has 4 Si at 2.50 Å and 4 Zr at 2.80 Å. S has 5 Zr (4 at 2.65 and 1 at 2.85 Å) [SZr₅ square pyramid].", "Formation energy: −1.412 eV per atom, from ω-Zr (space group P6/mmm; r²SCAN+D3 puts this form 16 meV per atom lower than hcp Zr), Si (space group Fd-3m) and orthorhombic S₈ (space group Fddd).", "Magnetism: no moments. No lower state came from starting with parallel spins.", "Band gap (r²SCAN+D3): none, as the valence and conduction bands overlap, by at least 0.43 eV. The density of states at the Fermi level, averaged over about 0.1 eV, is 0.12 per eV per atom."]}, "run_times": {"this_calculation": ["r²SCAN+D3 single point, 5 runs (6 atoms): from 4 s (294 k-points, light settings) to 22 s (294 k-points, spin-polarised, light settings) on 4 vCPUs (Intel Xeon), summing to 67 s.", "r²SCAN+D3 relaxation (6 atoms, 384 k-points, 7 steps): 30 s on 4 vCPUs (Intel Xeon).", "r²SCAN+D3 relaxation (6 atoms, 864 k-points, 5 steps): 10 s on 16 vCPUs (Intel Xeon).", "r²SCAN+D3 single point with band energies, 3 runs (6 atoms, 432 k-points): from 5 s (bands at 26 k-points) to 17 s (bands at 214 k-points) on 4 vCPUs (Intel Xeon), summing to 29 s.", "r²SCAN+D3 single point with band energies (6 atoms, 432 k-points, bands at 620 k-points): 9 s on 16 vCPUs (Intel Xeon).", "s-dftd3, D3 dispersion energies at several volumes (6 atoms): 1 s on 4 vCPUs (AMD EPYC).", "Together these used 14 vCPU-minutes."]}}